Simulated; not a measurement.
{"film": "amorphous In–Ga–Zn oxide (In:Ga:Zn = 1:1:2)", "defect": "one F in place of an O", "series": "F atoms in place of O in amorphous In–Ga–Zn oxide (In:Ga:Zn = 1:1:2), from site to site", "method": "Plane-wave PAW DFT in our DFT code, at the one k-point (¼, ¼, ¼) and at the film's own fixed lattice. r²SCAN found the structures, with the middle of a smooth cutoff at 330 eV in the searches and then at 540 eV. HSE06, DD-PBE0 and HISS are single points at those structures, at 510 eV. DD-PBE0 has 1/ε∞ = 0.28 of exact exchange, by the film's calculated ε∞, and HISS is a double range-separated hybrid. An even number of electrons was relaxed without spin, and then tested for a lower magnetic state in r²SCAN, but not in the hybrids. \"HSE06, relaxed\" is no single point, but has each structure converged again in HSE06. At each charge DFT relaxed starting structures about the site. Where a first round of those gave a form of the wanted sort, with an even number of electrons, a learned potential proposed more. The lowest form of that sort was taken, which needn't be the lowest in the cell. Where hops were searched, it then settled, step by step, into any lower minimum that it reaches with its charge kept, either over less than 0.2 eV or, if that minimum is no hop away, by a way no higher than its lowest hop. The film wasn't annealed about it. At +1 it's the ion F⁻ at the chosen O's site, or within 2.5 Å of it. At −1, r²SCAN searched for a form that traps two further electrons on metals, of which one lies within 4.2 Å of that site or of the ion. Where there is none, or the level (+1/−1) lies over the conduction edge, it's a shallow donor as far as this search shows, and any such trap is at most metastable. Its starts had the ion at or beside its site, so that form and level are for an ion that has had no time to diffuse away. Parting into a neutral vacancy and a distant ion is often lower, and is estimated apart, where both were calculated. That adds the vacancy's formation energy to that of the added ion that is its cell's lowest in r²SCAN, with no interaction or barrier. Charge 0 wasn't searched, since all three traps of one electron that we tested gave it to the band in a larger cell. A formation energy has the Fermi level at the same method's conduction edge, counts F from ½F₂ and O from ½O₂ at rest, and has Kumagai and Oba's correction for a charge's images. A level (q/q′) is the Fermi level at which those charges' lowest forms tie. Unless they say otherwise, levels are counted from the same method's conduction edge in the perfect cell, with its atoms at rest, so a positive one is in the band. The valence edge is that cell's highest filled level, and a level under it means that the holes would rather be in the band. Two charges' forms may lie at different places, and what is calculated from both then includes the energy of that move. The edges are from a 2×2×2 mesh through Γ. Electrons that spread over more than a quarter of the atoms are the band's, and give no value. Atoms' charges and spins, lengths and harmonic wavenumbers are r²SCAN's, the last with all but the defect's own atoms held. A free energy adds the ideal gases, those atoms' modes and an O₂'s spin states, less the chosen O's three modes for each O of the film that those atoms include or replace, and no other change in the film's vibrations or edges. To see whether the glass itself had relaxed, each of r²SCAN's forms was undone and relaxed, which can miss a gain. A form one hop away wasn't, and may include one. It's the end of a hop that was recorded, and others may end lower. In, Ga and Zn count as bonded to O, F or N within 2.65, 2.35 and 2.5 Å, and to Cl within 0.35 more. Two anions are bonded within 2.1 Å, or 2.3 with Cl. A metal's count of O leaves out an added O₂. Its bond to O is broken or made if it passes that length by 0.15 Å on both sides. Coordinates are in Å from the middle of the defect's anions, or from the O that has most of a lone hole, as are a form's distances to the chosen site and to other forms. The film's change leaves out any atom that is added or taken out, with its bonds.", "film's_making": "The film is modelled by 8 cubic, periodic and stoichiometric cells of 162 atoms, with no surface and no hydrogen of their own. A learned potential cooled each from a melt, at 30 K/ps from 1,900 to 700 K, at no pressure. Most compositions were cooled more slowly, but those like this one then tend to crystallise. r²SCAN relaxed the cells to zero pressure, though a cube keeps a shear stress of about 1 GPa, and aged them: it put a vacancy (neutral, and +2) or a proton at each O, or a hydride beside each metal atom, relaxed, undid that and relaxed again, and kept any form that was over 0.04 eV lower with no O–O or metal–metal bond. A wider search can still find lower ones. A sputtered or ALD film isn't made so, and its structure may differ.", "known_errors": "At 30 sites of ten such defects in three compositions, r²SCAN's search was repeated with up to twice the starts and other random shakes. Of their 55 forms, 51 kept their energy within 0.05 eV. The other four differed by 0.3 to 0.5 eV (20 to 35% of r²SCAN's mean gap), two each way, so a search can miss a lower form. The two that fell were among the five traps beside F or Cl, so the level (+1/−1) may well be too high, there by 0.15 eV. In cells four times as large, relaxed again in r²SCAN at the lower cutoff and with no new search, 55 formation energies moved by 0.13 eV, and 39 levels by 0.12 (root mean squares; both about 9% of that gap). Those of charged added O, of two holes and of two trapped electrons moved by up to 0.5. At the same structures, 16 r²SCAN levels differed in VASP by 0.04 eV, and 47 formation energies by 0.08 (root mean squares; 3 and 6% of that gap). From each method's conduction edge, 27 two-electron levels of added O, and of N, F or Cl in an O's place, lay on average 0.60 eV higher in r²SCAN than in the RPA with G₀W₀'s edge, and 0.42 higher in HSE06 (20 and 14% of G₀W₀'s gap). DD-PBE0's and HISS's differed from the RPA's by 2 and 4% of it (root mean squares).", "lab_check": "No energy or level of this defect in an amorphous film was compared with a measurement, so those and their trends with composition are unchecked. In crystals, the enthalpies of making ZnF₂ and GaF₃ from their metals' oxides and F₂, with O₂ given off, were compared with measured ones, at 298 K and with r²SCAN's harmonic modes. HSE06's were 2.5% off (0.05 eV for each F; a root mean square), within our bar of 0.2 eV, r²SCAN's and DD-PBE0's 3%, and HISS's 6%. In crystalline In₂O₃ and ZnO, r²SCAN's search found no form that traps further electrons. That agrees with measured films of In₂O₃ and (Mg,Zn)O, in which F is a shallow donor, though most of their F gives no carrier. HSE06's gap of amorphous InGaZnO₄ is 21% under measured ones, and DD-PBE0's and HISS's are 8 to 9% over.", "cell": {"atoms": "In18 Ga18 Zn36 O90", "side_Å": 12.8, "film's_density_g/cm³": 5.67}, "site": "cell 6, site 116 (InZn3), an O that was chosen at random, apart from its cell's others", "that_O_in_the_perfect_film": {"its_metals_(and_how_many_O_each_has)": "Zn at 1.93 Å (4 O), Zn at 2.01 Å (5 O), In at 2.08 Å (5 O), Zn at 2.11 Å (4 O)", "Bader_charge_e": -1.27, "electron's_potential_energy_over_the_mean_at_O_eV": 0.13, "atoms_within_3.5_Å_of_it_xyz": "O 0.00 0.00 0.00; Zn 1.20 -1.05 1.09; Zn 0.71 1.53 -1.10; In -1.51 -1.25 -0.69; Zn -0.95 1.10 1.53; O -0.23 2.65 0.51; O 0.13 0.05 2.80; O -2.36 0.49 -1.57; O 2.66 0.14 1.49; O -0.34 -2.24 -2.07; O 0.63 0.61 -3.03; O 1.20 -2.86 1.36; O -2.98 -1.36 0.84"}, "cell's_gap_eV": {"r²SCAN": 1.37, "HSE06": 2.51, "DD-PBE0": 3.5, "HISS": 3.43, "HSE06, relaxed": 2.55}, "calculated_static_permittivity_in_the_correction": 11.5, "charges": [{"charge": "+1", "starting_structures": "26", "it_is": "a fluoride ion", "its_anions": [{"atom": "F", "its_metals_(and_how_many_O_each_has)": "Zn at 2.03 Å (4 O), In at 2.16 Å (4 O)", "Bader_charge_e": -0.79}], "from_the_chosen_site_Å": 0.32, "film's_change": {"furthest_move": "Zn by 1.31 Å", "move_over_0.5_Å": "4 Zn and 2 O", "bonds_broken": "5 Zn–O", "bonds_made": "5 Zn–O"}, "atoms_within_3.5_Å_xyz": "F 0.00 0.00 0.00; Zn 0.45 1.69 -1.03; In -1.73 -1.22 -0.40; Zn -1.38 1.41 1.95; Zn 2.11 -1.46 1.07; O -0.56 2.66 0.65; O -2.48 0.56 -1.31; O -0.63 -2.13 -1.88; O 2.48 0.26 1.62; O -0.27 0.32 2.98; O 0.36 0.75 -2.92; O 0.89 -2.81 1.13; Zn 0.63 -1.10 -3.16; O 2.38 2.27 -1.08", "its_own_atoms'_wavenumbers_cm⁻¹": [348, 265, 158], "formation_energy_eV": {"r²SCAN": -1.27, "HSE06": -0.98, "DD-PBE0": -0.56, "HISS": -0.61, "HSE06, relaxed": -0.95}, "of_which_the_images'_correction_in_r²SCAN_eV": 0.15, "to_add_for_a_free_energy_eV": {"against": "1 bar of F₂ and 0.2 bar of O₂"}}, {"charge": "−1", "starting_structures": "37, of which 24 shared their charge with a band, or had no bond to hold it", "it_is": "a fluoride ion, with two electrons trapped near it", "its_anions": [{"atom": "F", "its_metals_(and_how_many_O_each_has)": "Zn at 2.09 Å (4 O), Zn at 2.09 Å (3 O), In at 2.38 Å (2 O)", "Bader_charge_e": -0.82}], "trapped_electrons": {"of_the_highest_filled_level": "In with 2 O has 29% (and gains 0.84 e), Zn with 3 O has 7% (and gains 0.14 e)", "closest_of_those_metals": "In–Zn at 2.84 Å, against 3.27 in the perfect film"}, "from_the_chosen_site_Å": 1.67, "film's_change": {"furthest_move": "Zn by 1.25 Å", "move_over_0.5_Å": "2 Zn and 1 In", "bonds_broken": "2 In–O and 2 Zn–O", "bonds_made": "2 Zn–O"}, "atoms_within_3.5_Å_xyz": "F 0.00 0.00 0.00; Zn -0.63 1.91 -0.55; Zn 0.89 -1.14 1.51; In -2.19 -0.79 0.47; O -0.84 0.93 -2.40; Zn 2.19 1.40 0.89; O 1.42 0.45 2.34; Zn -0.53 -0.92 -2.57; O 1.26 2.50 -0.48; O -1.78 -1.92 -1.29; O -0.27 -2.55 1.90; O -1.66 2.68 1.15; O 2.46 -2.22 0.78; O 0.79 -2.30 -2.43", "its_own_atoms'_wavenumbers_cm⁻¹": [324, 223, 157], "trapped_electrons'_Kohn–Sham_level_from_the_conduction_edge_eV": {"r²SCAN": 0.15, "HSE06": -0.33, "DD-PBE0": -1.14, "HISS": -0.68, "HSE06, relaxed": -0.56}, "formation_energy_eV": {"r²SCAN": -0.14, "HSE06": -0.32, "DD-PBE0": -0.69, "HISS": -0.45, "HSE06, relaxed": -0.36}, "of_which_the_images'_correction_in_r²SCAN_eV": 0.1, "to_add_for_a_free_energy_eV": {"against": "1 bar of F₂ and 0.2 bar of O₂", "100 °C": -0.09}}], "between_the_charges'_forms_in_r²SCAN_Å": {"+1 and −1": 1.4}, "levels_from_the_conduction_edge_eV": {"(+1/−1)": {"r²SCAN": 0.56, "HSE06": 0.33, "DD-PBE0": -0.06, "HISS": 0.08, "HSE06, relaxed": 0.3}}, "stablest_of_these_charges_at_the_conduction_edge,_before_any_hop": {"r²SCAN": "+1", "HSE06": "+1", "DD-PBE0": "−1", "HISS": "+1", "HSE06, relaxed": "+1"}, "those_methods_agree_on_it": false, "formation_energy_of_this_site's_bare_vacancy,_before_any_settling_elsewhere,_by_charge_eV": {"+2": {"r²SCAN": 3.1, "HSE06": 3.49, "DD-PBE0": 4.42, "HISS": 4.69, "HSE06, relaxed": 3.52}, "0": {"r²SCAN": 2.9, "HSE06": 2.65, "DD-PBE0": 2.71, "HISS": 3.01, "HSE06, relaxed": 2.65}}, "energy_of_filling_it_from_½F₂,_with_electrons_at_the_conduction_edge_eV": {"from charge 0 to +1": {"r²SCAN": -4.16, "HSE06": -3.63, "DD-PBE0": -3.27, "HISS": -3.62, "HSE06, relaxed": -3.6}, "from charge +2 to +1": {"r²SCAN": -4.36, "HSE06": -4.47, "DD-PBE0": -4.98, "HISS": -5.3, "HSE06, relaxed": -4.48}}, "if_it_parts_into_that_vacancy_and_a_distant_ion": {"added_ions_compared_in_this_cell": 2, "formation_energy_of_the_lowest_at_−1_eV": {"r²SCAN": -3.55, "HSE06": -3.56, "DD-PBE0": -4.02, "HISS": -4.22, "HSE06, relaxed": -3.59}, "its_sum_with_the_neutral_vacancy's_eV": {"r²SCAN": -0.65, "HSE06": -0.92, "DD-PBE0": -1.32, "HISS": -1.2, "HSE06, relaxed": -0.94}, "that_sum_over_the_searched_form_at_−1_eV": {"r²SCAN": -0.51, "HSE06": -0.6, "DD-PBE0": -0.63, "HISS": -0.75, "HSE06, relaxed": -0.58}, "level_(+1/−1)_with_that_sum,_from_the_conduction_edge_eV": {"r²SCAN": 0.31, "HSE06": 0.03, "DD-PBE0": -0.38, "HISS": -0.3, "HSE06, relaxed": 0.0}}, "notes": ["At charge +1, this is the form into which it settled while its hops were searched, 0.12 eV under the first search's lowest in r²SCAN. ", "At charge +1, the film doesn't go back once the defect is undone, but in r²SCAN stays 0.06 eV over where it began.", "At charge −1, in r²SCAN, the highest filled level lies over the conduction edge or within 0.3 eV of it, so in a larger cell the band may take its electrons.", "In r²SCAN, HSE06, HISS and relaxed HSE06 it's a shallow donor here, unless the ion can leave its site behind, and this form at −1 is at most metastable."], "note_on_the_runs": "A run of rough relaxations has up to four, with the time of all and the steps of the longest.", "run_times": ["rough r²SCAN relaxations of a search, in our DFT code, 34 runs (162 atoms): 102 to 3,334 s each on 4 vCPUs (AMD EPYC, Intel Xeon).", "relaxations with a learned potential, and not DFT (162 atoms): 6 s on one shared H100.", "r²SCAN relaxation and single point, in our DFT code, 5 runs (162 atoms): 185 to 455 s each on 8 vCPUs (AMD EPYC, Intel Xeon).", "single points in HSE06, DD-PBE0, HISS, with the search for lower states, in our DFT code, 3 runs (162 atoms): 40 to 57 s each on one H100.", "HSE06 relaxation and single point, in our DFT code, 3 runs (162 atoms): 24 to 25 s each on one H100.", "r²SCAN force constants by finite differences, in our DFT code, 4 runs (162 atoms): 190 to 570 s each on 8 vCPUs (AMD EPYC, Intel Xeon).", "the molecule F₂ in each method, with its modes, in our DFT code (2 atoms): 385 s on 8 vCPUs (Intel Xeon).", "the molecule O₂ in each method, in our DFT code (2 atoms): 54 s on one H200.", "rough r²SCAN relaxations of a search, in our DFT code (162 atoms): 96 s on 8 vCPUs (Intel Xeon).", "r²SCAN relaxation and single point, in our DFT code (162 atoms): 12 s on one H200.", "single points in HSE06, DD-PBE0, HISS, with the search for lower states, in our DFT code (162 atoms): 47 s on one H200.", "HSE06 relaxation and single point, in our DFT code (162 atoms): 20 s on one H200.", "single points in r²SCAN, HSE06, DD-PBE0, HISS, with the search for lower states, in our DFT code (162 atoms): 113 s on one H200.", "single points in HSE06, with the search for lower states, in our DFT code (162 atoms): 34 s on one H200."]}